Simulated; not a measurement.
{"property": "hyperfine couplings of a paramagnetic defect, as ESR and ENDOR would see them", "host": "bulk hexagonal BN", "formula": "BN", "defect": "Mg on a site of B next to a vacancy of N", "symbol": "Mg_B–v_N", "charge": 1, "spin_S": "1/2", "method": "Every coupling is calculated by DFT, and not measured, in the plane-wave PAW program VASP 6.6.1 (a patched build), with the tensors as in Szász, Hornos, Marsman and Gali (Phys. Rev. B 88, 075202). Each is under its method's name: the screened hybrid HSE06; DD-PBE0, an unscreened hybrid with a share of 1/ε∞ = 0.262 of exact exchange (with ε∞ from r²SCAN in our DFT code); the meta-GGA r²SCAN; or the GGA PBEsol. With less exact exchange a trapped carrier tends to spread further. The cell has 168 sites, on the measured lattice (Wyckoff, Crystal Structures, volume 1, 1963), with the Γ point alone, a cutoff of 405 eV and the PAW files B, Mg_pv and N. The starting structure and the spin came from an earlier search over sites, shapes and spins, in r²SCAN and HSE06 in our DFT code. HSE06 relaxed it at that spin, aiming at forces under 0.05 eV/Å. Each method was then made self-consistent at that one structure and spin, from HSE06's orbitals. The contact term includes VASP's perturbative term for the core's polarisation at B and N, which VASP finds with a GGA's potential in every method. It leaves out the frozen core's polarisation at Mg. The calculation is scalar-relativistic, with no spin–orbit coupling, and so has no g shift and no orbital term. It has no vibrations either. Nuclear spins, moments and abundances are from EasySpin's table, after Stone (IAEA INDC(NDS)-0658 and 0650).", "lab_check": "For nuclei other than transition-metal guests' own, the method passed its check against 73 measured couplings of 45 centres: HSE06's median error in a coupling's size was 7%, with 65 within 30%. DD-PBE0's was 7%, r²SCAN's 10% and PBEsol's 19%. HSE06's median error in 16 measured quadrupole couplings' sizes was 8%, and 58 of 71 centres had the point group of their source's model. Signs weren't checked, and many of the measured values were read from abstracts or from others' tables. Another 8 measured centres have no finished calculation.", "known_error": "In tests in HSE06 on a few centres, the largest coupling of the atom with the most spin changed by up to 7% in a cell twice as large (5 centres, in SiC, AlN, Si₃N₄ and HfO₂), by up to 3% with a higher cutoff and finer grids (9 centres), and by under 1% when relaxed further (10). In the first two of those tests, weaker couplings changed by up to 11% and 6%. All of those were at the Γ point. For five more centres in smaller cells of InGaZnO₄, In₂O₃ and ZnO, three of them at a mean-value point, the higher cutoff and finer grids changed none by over 4%. In narrower gaps the spin reaches further, and the errors are larger: for Se⁺ in Si, in PBEsol, 512 sites on a mesh changed the nearest Si's coupling by about 20%, and a weaker one by over a factor of two. Each PAW file was tested on a few small radicals or free ions, against all-electron X2C in PySCF in the same functional, with the coupling's operator by our own code. Each isotope below has VASP's error in a for the worst test with s-like spin, and for the worst with pure p or d spin, whose a comes from polarisation alone, where there was such a test. Those errors are percentages of the all-electron HSE06 value, and a positive one lies on the side away from zero. With p or d spin, much of r²SCAN's and PBEsol's difference from HSE06 in a is this error in the core's treatment, so b and the atoms' spins compare the functionals more fairly. The field gradients weren't tested in that way. Quadrupole couplings of B, Zn, Ga, Ge and In may be somewhat off. Searching 61 defects again, with three times the random moves, found a lower state at 7 of their 183 stable charges (4%).", "definitions": "Couplings are for H = S·A·I, with the state's whole spin S, and include the sign of the isotope's magnetic moment. The isotropic part a is the contact term. The axial part b is half of the dipolar principal value of largest size, so an axial tensor has a + 2b along its axis and a − b across it. At g = 2, 28.0 MHz splits a line by 1 mT. Vzz is the electric field gradient's principal value of largest size, and η is |Vxx − Vyy|/|Vzz|. In the methods other than HSE06, b and Vzz are from the principal values whose axes lie nearest to HSE06's. An atom's spin is the net spin, in electrons, of all the space that is nearer to it than to any other atom, so a vacancy's is shared among its neighbours. The parts by angular momentum are those within its PAW sphere, which misses much of a diffuse orbital and can take in some of a neighbour's. Places are in Å from the defect's middle. They and the axes are in the Cartesian frame of the primitive cell below. A small v is a vacancy.", "structure_in_HSE06": {"in_words": "One Mg lies between the sites, with 3 N at 1.98 to 2.19 Å and 2 B at 2.49 Å. A 3-fold site of B is empty, 1.13 Å from the Mg. A 3-fold site of N is empty, 1.57 Å from the Mg. The two empty sites are 1.45 Å apart.", "atoms_as_element_x_y_z_spin": ["Mg 0.00 -0.27 -0.73 0.00", "B -1.15 1.65 0.37 0.00", "B 1.16 1.65 0.37 0.00", "N -1.30 -1.38 0.27 0.41", "N 1.30 -1.38 0.27 0.41"]}, "spin_on_all_atoms_by_element": {"HSE06": {"B": 0.03, "Mg": 0.0, "N": 0.97}, "DD-PBE0": {"B": 0.03, "Mg": 0.0, "N": 0.97}, "r²SCAN": {"B": 0.03, "Mg": 0.0, "N": 0.97}, "PBEsol": {"B": 0.06, "Mg": 0.01, "N": 0.93}}, "isotopes": {"²⁵Mg": {"I": "5/2", "γ/2π_MHz/T": -2.608, "Q_barn": 0.199, "natural_abundance_percent": 10.0, "tests_on_radicals": {"with s-like spin": {"all_electron_a_in_HSE06_MHz": -177, "VASP's_error_percent": {"HSE06": 0, "r²SCAN": -6, "PBEsol": 0}}, "VASP's_error_in_b_in_HSE06_percent": 1}}, "¹⁴N": {"I": "1", "γ/2π_MHz/T": 3.078, "Q_barn": 0.02044, "natural_abundance_percent": 99.632, "tests_on_radicals": {"with s-like spin": {"all_electron_a_in_HSE06_MHz": 127, "VASP's_error_percent": {"HSE06": 2, "r²SCAN": 13, "PBEsol": 5}}, "with pure p spin": {"all_electron_a_in_HSE06_MHz": 26.2, "VASP's_error_percent": {"HSE06": 6, "r²SCAN": 67, "PBEsol": 22}}, "VASP's_error_in_b_in_HSE06_percent": 3}}, "¹¹B": {"I": "3/2", "γ/2π_MHz/T": 13.663, "Q_barn": 0.04059, "natural_abundance_percent": 80.1, "tests_on_radicals": {"with s-like spin": {"all_electron_a_in_HSE06_MHz": 375, "VASP's_error_percent": {"HSE06": 1, "r²SCAN": 2, "PBEsol": 4}}, "with pure p spin": {"all_electron_a_in_HSE06_MHz": -22.0, "VASP's_error_percent": {"HSE06": 99, "r²SCAN": -81, "PBEsol": 5}}, "VASP's_error_in_b_in_HSE06_percent": 2}}}, "about_the_shells": "No symmetry was imposed on the runs. The approximate point group has those of the crystal's operations that keep the nearby atoms within 0.07 Å (0.2 Å in a flexible network, if its bonds match), and the main spins and their couplings within 15%, in HSE06 or on a mesh if one was run. Spins and tensors are averaged over it, since the supercell and its k-point often have less symmetry than the defect. Where they split like nuclei by more than that, the group found is too low. A shell is the nuclei of one element that lie about as far from the defect's middle and whose principal values match within about 5% of the largest, by symmetry or by chance. Its values are their mean, and its place, neighbours and axis are those of one of them. Only the defect's own atoms, those with the most spin and the most strongly coupled are given, and none that lies nearly as close to the defect's image in the next cell. The values are for one frozen structure, whose spin can be gathered on fewer atoms than ESR finds. A real centre that hops or tunnels between like distortions shows their average, and one on another of the host's sites may differ.", "approximate_point_group": "Cs", "shells": [{"nucleus": "²⁵Mg", "count": 1, "role": "the defect's own", "place_Å": "0.00 -0.27 -0.73", "from_the_nearest_atom_with_the_most_spin_Å": 1.98, "neighbours": "3 N at 1.98 to 2.19 Å", "spin_on_each_atom": {"HSE06": 0.001, "DD-PBE0": 0.001, "r²SCAN": 0.003, "PBEsol": 0.008}, "spin_in_its_sphere_in_HSE06": {"s": -0.005, "p": 0.001, "d": 0.004}, "isotropic_a_MHz": {"HSE06": 11.4, "DD-PBE0": 11.7, "r²SCAN": 8.45, "PBEsol": 6.64}, "axial_b_MHz": {"HSE06": -0.91, "DD-PBE0": -0.91, "r²SCAN": -0.84, "PBEsol": -0.85}, "principal_values_in_HSE06_MHz": [12.5, 12.1, 9.6], "axis_of_b_in_HSE06": "1.00 0.00 0.00", "quadrupole_coupling_eQVzz/h_MHz": {"HSE06": -8.33, "DD-PBE0": -8.3, "r²SCAN": -8.04, "PBEsol": -7.79}, "η_in_HSE06": 0.12}, {"nucleus": "¹⁴N", "count": 2, "role": "the one with the most spin in HSE06", "place_Å": "-1.30 -1.38 0.27", "neighbours": "2 B at 1.42 Å and 1 Mg at 1.98 Å", "spin_on_each_atom": {"HSE06": 0.406, "DD-PBE0": 0.408, "r²SCAN": 0.39, "PBEsol": 0.358}, "spin_in_its_sphere_in_HSE06": {"s": 0.021, "p": 0.292}, "isotropic_a_MHz": {"HSE06": 44.5, "DD-PBE0": 45.0, "r²SCAN": 49.2, "PBEsol": 32.9}, "core's_part_of_a_in_HSE06_MHz": -20.8, "axial_b_MHz": {"HSE06": 21.2, "DD-PBE0": 21.3, "r²SCAN": 20.5, "PBEsol": 18.1}, "principal_values_in_HSE06_MHz": [86.9, 24.0, 22.5], "axis_of_b_in_HSE06": "0.84 0.38 0.39", "quadrupole_coupling_eQVzz/h_MHz": {"HSE06": 2.16, "DD-PBE0": 2.17, "r²SCAN": 2.04, "PBEsol": 1.85}, "η_in_HSE06": 0.46}, {"nucleus": "¹¹B", "count": 2, "place_Å": "-1.25 -2.79 0.38", "from_the_nearest_atom_with_the_most_spin_Å": 1.42, "neighbours": "3 N at 1.42 to 1.44 Å", "spin_on_each_atom": {"HSE06": 0.001, "DD-PBE0": 0.0, "r²SCAN": -0.001, "PBEsol": 0.004}, "spin_in_its_sphere_in_HSE06": {"s": -0.002, "p": -0.004}, "isotropic_a_MHz": {"HSE06": -11.3, "DD-PBE0": -11.5, "r²SCAN": -13.8, "PBEsol": -7.45}, "core's_part_of_a_in_HSE06_MHz": 0.67, "axial_b_MHz": {"HSE06": 2.5, "DD-PBE0": 2.51, "r²SCAN": 2.39, "PBEsol": 2.22}, "principal_values_in_HSE06_MHz": [-15.0, -12.7, -6.34], "axis_of_b_in_HSE06": "0.04 0.97 -0.24", "quadrupole_coupling_eQVzz/h_MHz": {"HSE06": 3.78, "DD-PBE0": 3.8, "r²SCAN": 3.81, "PBEsol": 3.5}, "η_in_HSE06": 0.09}, {"nucleus": "¹¹B", "count": 2, "place_Å": "-2.47 -0.60 0.41", "from_the_nearest_atom_with_the_most_spin_Å": 1.42, "neighbours": "3 N at 1.42 to 1.47 Å", "spin_on_each_atom": {"HSE06": 0.013, "DD-PBE0": 0.013, "r²SCAN": 0.011, "PBEsol": 0.016}, "spin_in_its_sphere_in_HSE06": {"s": 0.001, "p": 0.006}, "isotropic_a_MHz": {"HSE06": 1.84, "DD-PBE0": 1.93, "r²SCAN": -0.66, "PBEsol": 3.67}, "core's_part_of_a_in_HSE06_MHz": -0.71, "axial_b_MHz": {"HSE06": 4.66, "DD-PBE0": 4.7, "r²SCAN": 4.52, "PBEsol": 4.11}, "principal_values_in_HSE06_MHz": [11.2, -3.98, -1.67], "axis_of_b_in_HSE06": "0.78 -0.56 -0.29", "quadrupole_coupling_eQVzz/h_MHz": {"HSE06": 3.64, "DD-PBE0": 3.66, "r²SCAN": 3.67, "PBEsol": 3.37}, "η_in_HSE06": 0.05}, {"nucleus": "¹⁴N", "count": 2, "place_Å": "3.75 -1.30 0.42", "from_the_nearest_atom_with_the_most_spin_Å": 2.45, "neighbours": "3 B at 1.44 to 1.45 Å", "spin_on_each_atom": {"HSE06": 0.026, "DD-PBE0": 0.026, "r²SCAN": 0.029, "PBEsol": 0.029}, "spin_in_its_sphere_in_HSE06": {"s": 0.002, "p": 0.021}, "isotropic_a_MHz": {"HSE06": 5.15, "DD-PBE0": 5.21, "r²SCAN": 5.83, "PBEsol": 4.36}, "core's_part_of_a_in_HSE06_MHz": -1.49, "axial_b_MHz": {"HSE06": 1.67, "DD-PBE0": 1.65, "r²SCAN": 1.85, "PBEsol": 1.74}, "principal_values_in_HSE06_MHz": [8.49, 3.53, 3.44], "axis_of_b_in_HSE06": "0.87 -0.15 0.47", "quadrupole_coupling_eQVzz/h_MHz": {"HSE06": 0.28, "DD-PBE0": 0.28, "r²SCAN": 0.25, "PBEsol": 0.18}, "η_in_HSE06": 0.43}, {"nucleus": "¹⁴N", "count": 2, "place_Å": "-2.51 -3.50 0.39", "from_the_nearest_atom_with_the_most_spin_Å": 2.44, "neighbours": "3 B at 1.44 Å", "spin_on_each_atom": {"HSE06": 0.026, "DD-PBE0": 0.026, "r²SCAN": 0.03, "PBEsol": 0.031}, "spin_in_its_sphere_in_HSE06": {"s": 0.002, "p": 0.02}, "isotropic_a_MHz": {"HSE06": 4.91, "DD-PBE0": 4.95, "r²SCAN": 5.66, "PBEsol": 4.39}, "core's_part_of_a_in_HSE06_MHz": -1.49, "axial_b_MHz": {"HSE06": 1.62, "DD-PBE0": 1.6, "r²SCAN": 1.86, "PBEsol": 1.84}, "principal_values_in_HSE06_MHz": [8.15, 3.37, 3.21], "axis_of_b_in_HSE06": "0.64 0.57 -0.52", "quadrupole_coupling_eQVzz/h_MHz": {"HSE06": 0.21, "DD-PBE0": 0.2, "r²SCAN": 0.25, "PBEsol": 0.34}, "η_in_HSE06": 0.62}, {"nucleus": "¹¹B", "count": 2, "place_Å": "5.00 -0.58 0.39", "from_the_nearest_atom_with_the_most_spin_Å": 3.78, "neighbours": "3 N at 1.44 to 1.45 Å", "spin_on_each_atom": {"HSE06": 0.004, "DD-PBE0": 0.003, "r²SCAN": 0.004, "PBEsol": 0.004}, "spin_in_its_sphere_in_HSE06": {"s": 0.001, "p": 0.003}, "isotropic_a_MHz": {"HSE06": 3.49, "DD-PBE0": 3.51, "r²SCAN": 3.72, "PBEsol": 3.61}, "core's_part_of_a_in_HSE06_MHz": -0.3, "axial_b_MHz": {"HSE06": 0.79, "DD-PBE0": 0.79, "r²SCAN": 0.87, "PBEsol": 0.83}, "principal_values_in_HSE06_MHz": [5.08, 2.8, 2.6], "axis_of_b_in_HSE06": "0.88 0.43 -0.18", "quadrupole_coupling_eQVzz/h_MHz": {"HSE06": 3.72, "DD-PBE0": 3.74, "r²SCAN": 3.75, "PBEsol": 3.45}, "η_in_HSE06": 0.02}, {"nucleus": "¹⁴N", "count": 2, "place_Å": "-2.39 0.87 0.39", "from_the_nearest_atom_with_the_most_spin_Å": 2.5, "neighbours": "3 B at 1.46 to 1.49 Å", "spin_on_each_atom": {"HSE06": 0.007, "DD-PBE0": 0.007, "r²SCAN": 0.008, "PBEsol": 0.009}, "spin_in_its_sphere_in_HSE06": {"s": 0.001, "p": 0.005}, "isotropic_a_MHz": {"HSE06": 1.98, "DD-PBE0": 1.97, "r²SCAN": 2.24, "PBEsol": 2.33}, "core's_part_of_a_in_HSE06_MHz": -0.36, "axial_b_MHz": {"HSE06": 0.48, "DD-PBE0": 0.48, "r²SCAN": 0.53, "PBEsol": 0.56}, "principal_values_in_HSE06_MHz": [2.95, 1.58, 1.42], "axis_of_b_in_HSE06": "-0.34 0.70 -0.63", "quadrupole_coupling_eQVzz/h_MHz": {"HSE06": 0.77, "DD-PBE0": 0.77, "r²SCAN": 0.76, "PBEsol": 0.62}, "η_in_HSE06": 0.4}], "agreement_between_methods": {"about": "Each is against HSE06. The overlap is 1 − Σ|s − s′|/Σ(|s| + |s′|) over all atoms, and is 1 where their spins are the same. The counts and the mean are over the shells above that have a principal value of 5 MHz or more in HSE06, and the mean is of the changes' sizes, in the principal value whose axis lies nearest to that of HSE06's largest. DD-PBE0 has nearly HSE06's share of exact exchange in this host, so their agreement is little test.", "DD-PBE0": {"overlap_of_the_atoms'_spins": 0.99, "shells_with_the_same_sign_of_a": "7 of 7", "same_strongest_shell": true, "mean_change_in_the_largest_principal_value_percent": 1}, "r²SCAN": {"overlap_of_the_atoms'_spins": 0.96, "shells_with_the_same_sign_of_a": "6 of 7", "same_strongest_shell": true, "mean_change_in_the_largest_principal_value_percent": 15}, "PBEsol": {"overlap_of_the_atoms'_spins": 0.9, "shells_with_the_same_sign_of_a": "7 of 7", "same_strongest_shell": true, "mean_change_in_the_largest_principal_value_percent": 15}}, "host_crystal": {"space_group": "P6_3/mmc", "primitive_cell_Å": ["2.5040 0.0000 0.0000", "-1.2520 2.1685 0.0000", "0.0000 0.0000 6.6610"], "supercell_matrix": [[-2, 3, -1], [-2, 3, 1], [5, 3, -1]], "nearest_image_Å": 12.8}, "run_times": ["a rough start in PBEsol or PBEsol+U, an HSE06 relaxation, and the couplings in HSE06 and then in the three other methods, in VASP (167 atoms): 1,737 s on 16 vCPUs (AMD EPYC)."]}